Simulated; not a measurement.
{"formula": "Bi2Ge3O9", "space_group": "P6_3/m", "property": "point defect", "of": {"defect": "Cl on O's site", "site_is_one_of": [["O", "6h", 0.0662, 0.7999, 0.25], ["O", "12i", 0.0787, 0.6507, 0.603]]}, "method": {"name": "HSE06 supercell at one k-point, with the atoms held where r²SCAN left them after a search in PBEsol, and corrected for its size", "program": "VASP 6.6.1, with our DFT code for the band gap and the permittivities, and pydefect 0.10.1 for the correction", "known_error": "Twenty donors' levels were 0.13 eV from measured ones on average, but the eight deeper than 0.1 eV were 0.3 off and the worst 1.2."}, "notes": ["Charges from +1 to −1 were calculated, in a supercell of 84 atoms whose images lie 9.9 Å apart. There, at one mean-value k-point, away from Γ, VASP relaxed eleven defect structures with PBEsol, and then, with r²SCAN, the best at each charge that the defect held. A relaxation stops, often at its first step in the second functional, once it is predicted to gain under 4 meV more in the first or 8 meV in the second, and that gain is counted. One that runs out of steps may have up to 50 meV left. The size correction (after Kumagai and Oba) uses a static permittivity of 8.5 to 11.9 by axis.", "Only the nearest neighbours are listed, so longer bonds may be left out.", "In such a compound of Bi, HSE06's gap may be too wide as well as too narrow, and the levels' depths err with it.", "The remaining notes are on the crystal's structure and ground state.", "With spin–orbit coupling a gap in r²SCAN is usually too narrow, so it needn't be nearer the real one than the gap without."], "caution": "Some of these results are doubtful; see the notes after them.", "structure": {"cell": {"a": 7.001, "c": 9.904}, "sites": [["Bi", "4f", "1/3", "2/3", 0.0265], ["Ge", "6h", 0.2915, 0.0745, 0.25], ["O", "6h", 0.0662, 0.7999, 0.25], ["O", "12i", 0.0787, 0.6507, 0.603]], "relaxed_in": "r²SCAN", "starting_structure": "a measured one from the Crystallography Open Database"}, "values": {"host_band_gap_eV": 4.53, "stable_charges": [1, -1], "transition_levels": [{"charges": "+1/-1", "above_valence_band_eV": 3.42, "below_conduction_band_eV": 1.11}]}, "ground_state": {"method": "r²SCAN", "program": "our DFT code", "energy_above_hull_meV_per_atom": 21, "magnetic_order": "none"}, "notes_on_the_results": {"notes": ["VASP then ran HSE06 on three of the defect's structures and on the perfect cell, with the atoms held. Those are the states that were stable in r²SCAN or might become so, and the hybrid hasn't tested any other charge. The valence-band top is the perfect cell's highest level, moved by r²SCAN's step from its k-point to the true top, and the gap of 4.5 eV is HSE06's by our DFT code. These values leave out spin–orbit coupling, which narrows the ground state's gap by 0.15 eV.", "As the Fermi level rises through the gap, the defect's charge goes from +1 to −1. (+1/−1) lies 3.42 eV above the valence-band top and 1.11 eV below the conduction-band bottom. It takes more than one electron at once (negative U), and there the charge 0 lies 0.25 eV higher.", "Counting from the valence-band top, the study from r²SCAN's energies, in the same gap, has (+1/0) at 3.10 eV; (0/−1) unsettled at 3.42 eV. That study's energy at a charge of 0 isn't plain r²SCAN's, whose self-interaction tends to spread a carrier. The trapped electron's energy is taken from its orbital, as calculated in the same structure without that carrier. Not all of that study's levels are settled.", "At a charge of +1, it has 1 Ge at 2.14 Å, where O had 2 Ge at 1.76 Å, and lies 0.3 Å off the site, and one Ge atom has moved 1.0 Å away from the defect's site. At a charge of −1, it has 2 Ge at 2.55 to 2.61 Å, 3 O at 2.88 to 3.08 Å and 2 Bi at 3.04 to 3.34 Å, where O had 2 Ge at 1.76 Å, 3 O at 2.72 to 2.91 Å and 1 Bi at 3.32 Å, and lies 0.5 Å off the site, and 2 O atoms have moved 1.3 to 1.5 Å off their sites.", "With self-interaction taken out, the study in r²SCAN traps an electron 1.43 eV from the conduction-band bottom, at a charge of 0. Methods can differ by half an eV or more on such a carrier, even on one structure.", "It didn't settle on every site, so a lower one may have been missed.", "The remaining notes are on the crystal's structure and ground state.", "Without spin–orbit coupling, a wide gap in r²SCAN of an oxide of Bi is typically within about 10% of the measured edge of absorption."]}, "run_times": {"this_property": ["Our DFT code, r²SCAN single point, 2 runs (28 atoms): 14 s (48 k-points) and 19 s (108 k-points) on 4 vCPUs.", "Our DFT code, HSE06 single point (28 atoms, 18 k-points): 51 s on 16 vCPUs (AMD EPYC).", "Our DFT code, r²SCAN single point with band energies (28 atoms, 48 k-points, bands at 4 k-points): 9 s on 4 vCPUs (Intel Xeon 6975P-C).", "Our DFT code, r²SCAN DFPT Γ-point phonons, permittivity and Born charges with their ground state (28 atoms, 48 k-points, 48-point k-mesh for the density and further k-points of its own for the field's response): 2.8 min on 4 vCPUs (AMD EPYC 9R05).", "pydefect, finite-size charge corrections, 15 runs: 2 to 4 s each on 4 vCPUs (AMD EPYC), summing to 46 s.", "Its runs, timed or not, include those on the perfect crystal, and the semilocal search for the defect's structures."]}}